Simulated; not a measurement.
{"formula": "NiS2", "space_group": "Pa-3", "property": "a first look at the mean thermal expansion and, from orthorhombic up, each axis's", "method": {"name": "quasi-harmonic phonons in a learned potential, starting from the crystal as relaxed in r²SCAN", "program": "the learned potential PET-OMat", "settings": {"potential": "PET-OMat"}, "run_in": "PET-OMat", "by_quantity": ["bulk modulus: PET-OMat, Reuss's bound at 300 K, on a structure that the potential relaxed and DFT didn't", "Grüneisen parameter, linear thermal expansion: PET-OMat, quasi-harmonic to first order, on a structure that the potential relaxed and DFT didn't, at 300 K", "heat capacity: PET-OMat, quasi-harmonic to first order, at constant pressure, on a structure that the potential relaxed and DFT didn't, at 300 K", "mean linear thermal expansion: PET-OMat, quasi-harmonic to first order, on a structure that the potential relaxed and DFT didn't"], "in_general": "The potential, not DFT, relaxes the crystal, whose phonons are calculated with it pulled and pushed. Grüneisen's relation gives the expansion, at the volume of 0 K. A potential's phonons can change erratically with strain. Which axis expands most is often wrong. The potential gives the forces and stresses. Our own scripts relax the crystal and take its compliance and force constants by finite differences, phonopy interpolates those, and the scripts sum over the modes.", "caveats": ["This first-order formula was chosen here over the full quasi-harmonic one because it matched measured expansions better, and this crystal may have been among those compared."]}, "notes": ["Thermal expansion, quasi-harmonic to first order, in the learned potential PET-OMat, which learned PBE. The potential itself relaxed the crystal, to 14.77 Å³ per atom, and every value here is for that structure, which DFT didn't relax. The phonons are on a dense mesh, with the crystal pulled and pushed a little. It leaves out electrons, spins, defects, melting and other changes of phase, and any anharmonicity beyond the modes' shift with strain. PET-OMat takes no spins as input, and learned mostly from parallel ones."], "structure": {"cell": {"a": 5.695}, "sites": [["Ni", "4a", 0, 0, 0], ["S", "8c", 0.3953, 0.3953, 0.3953]], "relaxed_in": "r²SCAN", "starting_structure": "a measured one from the Crystallography Open Database"}, "values": {"mean_linear_thermal_expansion_at_300_K_by_a_learned_potential_in_10⁻⁶/K": 11.8, "mean_linear_thermal_expansion_from_300_to_1000_K_by_a_learned_potential_in_10⁻⁶/K": 12.5, "mean_Grüneisen_parameter_at_300_K_by_a_learned_potential": 1.27, "thermal_pressure_coefficient_at_300_K_by_a_learned_potential_in_MPa/K": 3.2, "Reuss_bulk_modulus_at_300_K_by_a_learned_potential_in_GPa": "87.3 (and 93.1 at 0 K without vibrations)", "heat_capacity_at_constant_pressure_at_300_K_by_a_learned_potential_in_J/(K·mol_of_atoms)": 22.8, "thermal_expansion_along_a_at_300_K_by_a_learned_potential_in_10⁻⁶/K": 11.8, "thermal_expansion_along_b_at_300_K_by_a_learned_potential_in_10⁻⁶/K": 11.8, "thermal_expansion_along_c_at_300_K_by_a_learned_potential_in_10⁻⁶/K": 11.8}, "notes_on_the_results": {"notes": ["At 300 K the mean linear coefficient is 11.8 × 10⁻⁶/K. The mean coefficient is 6.6 at 100 K, 10.6 at 200 K, 12.2 at 400 K, 12.4 at 500 K, 12.6 at 700 K, 12.7 at 1000 K and 12.8 at 1300 K, and averages 12.5 from 300 to 1000 K. The modes and the stiffness are kept as at 0 K, so a real crystal's coefficient usually rises further when hot.", "At 300 K the coefficient is the mean Grüneisen parameter, 1.27, times the heat capacity, 2.52 J/(K cm³), over three times the bulk modulus, 90.5 GPa by Reuss's bound, all at the volume that zero-point motion gives at 0 K. The first two multiply to the thermal pressure coefficient, by which the pressure rises at fixed volume: 3.20 MPa/K.", "The lowest third of the modes, at 140 cm⁻¹ on average and with 69% of their kinetic energy on Ni, have a Grüneisen parameter of 1.13, and add 3.7 × 10⁻⁶/K to the mean coefficient. For the middle third (213 cm⁻¹, 74% on S) those are 1.59 and 5.0, and for the highest (315 cm⁻¹, 95% on S) 1.08 and 3.1.", "Zero-point motion changes the static crystal's volume by +0.56%, and warming to 300 K by a further +0.68%. That takes the bulk modulus from the static crystal's 93.1 GPa to 87.3. The heat capacity at 300 K is 22.5 J/(K·mol of atoms) at constant volume, and 22.8 at constant pressure."]}, "run_times": {"this_calculation": ["The learned potential PET-OMat, relaxation (12 atoms): 9 s on 4 vCPUs (Intel Xeon).", "The learned potential PET-OMat, relaxation, and quasi-harmonic phonons in supercells (12-atom unit cell): 69 s on 4 vCPUs (Intel Xeon).", "Together these used 5.2 vCPU-minutes."]}}